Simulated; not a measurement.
{"formula": "CrWO4", "space_group": "Pc", "property": "band gap", "method": {"name": "HSE06, without phonons or spin–orbit coupling", "program": "dft", "known_error": "In our tests on 44 magnetic insulators of 3d metals, HSE06 missed the measured gap, mostly an edge of absorption, by 0.7 eV on average, and was usually too wide."}, "notes": ["The least direct gap is taken within one spin.", "HSE06's band edges were sought on its k-mesh, at points where the ground state's bands lie at or near their edges, and where its own levels pointed to a narrower gap. So a place that symmetry doesn't fix is usually taken from those bands, and is only rough.", "Spin–orbit coupling, which is left out, may change this gap.", "An atomic sphere holds only a third to three quarters of a 4d or 5d ion's spin.", "Coordinates of k are in the reciprocal axes of the conventional cell.", "The remaining notes are on the crystal's structure and ground state.", "The gap in r²SCAN+U may be too narrow, but a U on Mo or W can also open a gap in a crystal that is really a metal.", "The magnetic orders were compared without spin–orbit coupling, which is strong on W, and can change which is lowest.", "r²SCAN+U can choose the wrong magnetic order, or give one to a crystal that really has none.", "With a U, an order of the d orbitals can distort a crystal far more than it really does."], "caution": "Some of these results are doubtful; see the notes after them.", "values": {"band_gap_eV": 0.7, "gap_type": "indirect", "valence_top_at": "zone-boundary point k = (0, 0.5, 0)", "conduction_bottom_at": "near k = (0.29, 0, −0.26)", "least_direct_gap_eV": 0.81, "least_direct_gap_at": "near k = (0.29, 0, −0.26)", "band_gap_with_spin_orbit_eV": null, "sizes_of_the_largest_moments_within_atomic_spheres_μB": {"Cr": 2.55, "W": 0.4}}, "structure": {"cell": {"a": 4.561, "b": 5.525, "c": 5.056, "beta": 90.84}, "sites": [["Cr", "2a", 0, 0.1465, 0], ["W", "2a", 0.4986, 0.3367, 0.5098], ["O", "2a", 0.2241, 0.1181, 0.3355], ["O", "2a", 0.2654, 0.3849, 0.8318], ["O", "2a", 0.7191, 0.38, 0.1716], ["O", "2a", 0.767, 0.1234, 0.6585]], "relaxed_in": "r²SCAN+U (U = 1 eV on Cr and 3 eV on W)", "starting_structure": "a calculated one from the Open Quantum Materials Database"}, "ground_state": {"method": "r²SCAN+U", "program": "dft", "energy_above_hull_meV_per_atom": 47, "band_gap_eV": 0.64, "band_gap_with_spin_orbit_eV": 0.66, "magnetic_order": "ferromagnetic", "kind_of_order_is_decided_in_this_method": false}, "notes_on_the_results": {"notes": ["Both edges belong to the majority spin.", "HSE06 can hold up moments and open a false gap in a compound of a 4d or 5d metal that is really a metal, as many ruthenates and molybdates are.", "HSE06 with spin–orbit coupling isn't set up here for magnets. The change that the coupling makes in r²SCAN+U would leave a gap of 0.72 eV, but what it does to this partly filled shell there needn't hold in HSE06.", "The remaining notes are on the crystal's structure and ground state.", "The crystal's structure is within 0.1 Å of space group P2/c.", "The crystal's relaxation began in space group P2/c with 12 atoms in the primitive cell, and didn't keep that symmetry.", "The crystal lies 47 meV per atom above another structure of this formula, one from the Materials Project in space group Cmmm.", "The magnetic order is undecided, since the lowest states are too close to rank with confidence.", "The gap depends on the order: in r²SCAN+U and on the same k-points, another state, with opposed spins and no net moment, has a gap that is 0.67 eV wider.", "A U works against bonds between atoms of Mo or W, and favours moments in their place. In this crystal, atoms of Mo or W have moments, and their polyhedra share edges or faces. Not all such neighbours really bond. But if these do, their moments, their couplings and the gap may be false, and a form with shorter bonds may be more stable. An oxide may also seem much more stable than it is: of 36 with such moments, the U lowered the energy above the hull in 28, and by over 100 meV per atom in 11."]}, "run_times": {"this_property": ["HSE06 single point with band energies, 2 runs (12 atoms, 54 k-points, bands at 10 k-points, spin-polarised): 27 to 52 s each on 16 vCPUs.", "PBEsol+U single point, 6 runs (12 atoms, 24 k-points, spin-polarised): 11 to 15 s each on 4 vCPUs (Intel Xeon), summing to 84 s.", "PBEsol+U search for the lowest filling of the orbitals (12 atoms, 24 k-points, spin-polarised, light settings): 63 s on 4 vCPUs (Intel Xeon).", "Together these used 31 vCPU-minutes."]}}